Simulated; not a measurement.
{"formula": "Ni2P", "space_group": "P-62m", "property": "phonon spectrum", "method": {"name": "harmonic phonons by finite displacements in r²SCAN", "program": "The DFT code for the forces and phonopy 4.13 for the interpolation, with our own scripts for the force constants and sums", "known_error": "In our tests on crystals that r²SCAN makes metals without moments, the entropy at 298 K was typically 2% from the measured one and at worst 13% too low (13 crystals), the highest optical frequency at Γ, without any longitudinal shift, typically 4% and at worst 14% (14), and the zone's boundary wasn't tested."}, "notes": ["The force constants are from frozen waves at 6 distinct wavevectors, on a superlattice that is at least 11 Å across.", "The electrons are smeared by 0.15 eV, which weakens any anomaly that comes from the Fermi surface.", "The sums over the modes are given whether or not the crystal survives to each temperature, and leave out anharmonicity, thermal expansion and the electrons' part.", "The k-points can move a metal's low modes far: in our tests a denser mesh raised one by half in one metal, and made a large imaginary one real in another.", "An instability that the Fermi surface causes between the calculated wavevectors could be missed, as could a weak one to a uniform strain.", "The Debye temperature is that of a Debye spectrum with the same mean frequency, and can lie far from the usual one, which rests on the sound waves.", "The dispersion's lines are in the reciprocal axes of the conventional cell, and run from Γ up to the wave that doubles the primitive cell. A point with * is interpolated, which is least sure for the lowest branches, and can make a real mode imaginary.", "The remaining notes are on the crystal's structure and ground state.", "A real form can lie above another if it is made at high pressure or temperature. DFT can also misrank two forms, as r²SCAN puts rutile above anatase, and hcp Co above bcc."], "values": {"has_imaginary_modes": false, "highest_frequency_cm-1": 465, "optical_frequencies_at_gamma_cm-1": [86, 106, 106, 148, 151, 151, 177, 180, 180, 181, 181, 185, 206, 206, 215, 229, 285, 345, 345, 378, 378, 409, 409, 416], "frequencies_at_zone_boundary_cm-1": {"M": [43, 70, 85, 89, 99, 116, 122, 139, 157, 163, 172, 184, 193, 198, 199, 200, 209, 211, 235, 254, 348, 354, 378, 387, 408, 414, 417], "L": [64, 72, 98, 128, 128, 139, 142, 146, 152, 164, 175, 186, 187, 188, 213, 241, 243, 251, 260, 263, 338, 345, 374, 382, 390, 402, 464], "A": [76, 82, 82, 123, 123, 126, 126, 149, 149, 170, 176, 189, 189, 216, 217, 227, 227, 236, 257, 294, 340, 340, 384, 384, 396, 396, 463]}, "dispersion_cm-1": {"(ζ, 0, 0)": {"ζ = 0": [0, 0, 0, 86, 106, 106, 148, 151, 151, 177, 180, 180, 181, 181, 185, 206, 206, 215, 229, 285, 345, 345, 378, 378, 409, 409, 416], "ζ = 1/4*": [38, 45, 74, 81, 110, 118, 132, 141, 143, 170, 173, 184, 187, 191, 194, 203, 204, 213, 236, 269, 346, 350, 377, 384, 409, 412, 415], "ζ = 1/2": [43, 70, 85, 89, 99, 116, 122, 139, 157, 163, 172, 184, 193, 198, 199, 200, 209, 211, 235, 254, 348, 354, 378, 387, 408, 414, 417]}, "(ζ, ζ, 0)": {"ζ = 0": [0, 0, 0, 86, 106, 106, 148, 151, 151, 177, 180, 180, 181, 181, 185, 206, 206, 215, 229, 285, 345, 345, 378, 378, 409, 409, 416], "ζ = 1/3*": [34, 81, 81, 101, 108, 108, 118, 118, 157, 169, 185, 186, 186, 189, 189, 208, 208, 233, 233, 244, 353, 353, 371, 398, 398, 413, 420], "ζ = 1/2": [43, 70, 85, 89, 99, 116, 122, 139, 157, 163, 172, 184, 193, 198, 199, 200, 209, 211, 235, 254, 348, 354, 378, 387, 408, 414, 417]}, "(0, 0, ζ)": {"ζ = 0": [0, 0, 0, 86, 106, 106, 148, 151, 151, 177, 180, 180, 181, 181, 185, 206, 206, 215, 229, 285, 345, 345, 378, 378, 409, 409, 416], "ζ = 1/4": [60, 60, 78, 101, 101, 118, 138, 138, 158, 158, 164, 205, 205, 206, 207, 213, 213, 226, 236, 275, 340, 340, 380, 380, 402, 402, 438], "ζ = 1/2": [76, 82, 82, 123, 123, 126, 126, 149, 149, 170, 176, 189, 189, 216, 217, 227, 227, 236, 257, 294, 340, 340, 384, 384, 396, 396, 463]}}, "density_of_states": {"bin_width_cm-1": 25, "percent_of_modes": [0, 1, 6, 6, 7, 10, 9, 12, 11, 7, 5, 0, 0, 6, 2, 9, 6, 1, 1]}, "mean_frequency_cm-1": 222, "mean_frequency_by_element_cm-1": {"Ni": 174, "P": 317}, "debye_temperature_of_the_mean_frequency_K": 425, "widest_gap_cm-1": 44, "branch_groups": [{"branches": 20, "range_cm-1": [0, 294], "kinetic_energy_percent": {"Ni": 84, "P": 16}}, {"branches": 2, "range_cm-1": [338, 354], "kinetic_energy_percent": {"P": 79, "Ni": 21}}, {"branches": 5, "range_cm-1": [371, 465], "kinetic_energy_percent": {"P": 82, "Ni": 18}}], "zero_point_energy_meV_per_atom": 41.2, "vibrational_free_energy_meV_per_atom": {"50 K": 41, "100 K": 38, "200 K": 23, "298 K": -1, "600 K": -117, "1000 K": -330}, "vibrational_entropy_J_per_K_mol_atoms": {"50 K": 2.3, "100 K": 8.3, "200 K": 19.7, "298 K": 28.1, "600 K": 44.5, "1000 K": 57.1}, "isochoric_heat_capacity_J_per_K_mol_atoms": {"50 K": 5.0, "100 K": 12.6, "200 K": 19.8, "298 K": 22.3, "600 K": 24.2, "1000 K": 24.7}, "isochoric_specific_heat_at_298_K_J_per_g_K": 0.451, "mean_on_site_force_constant_N_per_m": {"Ni": 127, "P": 202}, "rms_displacement_along_one_axis_at_298_K_Å": {"Ni": 0.094, "P": 0.074}, "rms_displacement_along_one_axis_at_0_K_Å": {"Ni": 0.046, "P": 0.046}, "rms_displacement_by_axis_at_298_K_Å": {"Ni": {"c": 0.084, "perpendicular to c": 0.098}, "P": {"c": 0.079, "perpendicular to c": 0.072}}}, "measured": ["Measured: heat capacity 64.81 J/(mol K) (298 K).", "Measured: standard entropy 77.4 J/(mol K) (298 K)."], "structure": {"cell": {"a": 5.809, "c": 3.353}, "sites": [["Ni", "3f", 0.4009, 0, 0], ["Ni", "3g", 0.7412, 0, 0.5], ["P", "1a", 0, 0, 0], ["P", "2d", "1/3", "2/3", 0.5]], "relaxed_in": "r²SCAN", "starting_structure": "a measured one from the Crystallography Open Database"}, "ground_state": {"method": "r²SCAN", "program": "dft", "energy_above_hull_meV_per_atom": 33, "magnetic_order": "none"}, "notes_on_the_results": {"notes": ["The zone's boundary is listed only where a wave doubles the cell. The softest mode there has 96% of its kinetic energy on Ni, and moves the atoms mostly perpendicular to c. Ni moves furthest.", "The remaining notes are on the crystal's structure and ground state.", "The crystal lies 33 meV per atom above another structure of this formula, one from Alexandria in space group Fm-3m."]}, "run_times": {"this_property": ["r²SCAN single point (9 atoms, 1,600 k-points): 27 s on 4 vCPUs (AMD EPYC).", "r²SCAN single point, 39 runs: from 28 s (9 atoms, 1,600 k-points) to 4.3 min (36 atoms, 400 k-points) on 16 vCPUs, summing to 67 min.", "phonopy, phonon spectrum and thermal properties from given force constants (9 atoms): 2 s on 4 vCPUs (AMD EPYC).", "phonopy, phonon density of states from given force constants (9 atoms): 2 s on 4 vCPUs (AMD EPYC).", "phonopy, phonon dispersion from given force constants (9 atoms): 1 s on 4 vCPUs (AMD EPYC).", "Together these used 18 vCPU-hours."]}}